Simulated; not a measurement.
{"title": "On amorphous SiO₂ with 4.1 F per nm², Hhfac hands one hfac to one Si atom, and leaves with one of the surface's halogen atoms", "sort": "barrier of a ligand exchange", "process": "A model of a step in thermal atomic layer etching. Materials and reagents are varied systematically, so this pair needn't be a known or workable etch.", "equation": "F* + Hhfac → hfac* + HF", "notation": "A star marks what is bound to the surface. Each gas is the one written molecule, though some would condense or form dimers, as those of Al and Ga do strongly. hfac is hexafluoroacetylacetonate.", "surface": "amorphous SiO₂ with 4.1 F per nm². The reacting atom is one of the top Si atoms, chosen for its bonds to F. It starts with 3 O and 1 F as neighbours, of which 1 F is terminal. Only paths that hand the ligand to that atom were searched.", "series": [{"series": "On fluorides and fluorinated surfaces, Hhfac hands one hfac to a metal atom, and leaves with one of the surface's halogen atoms", "what_changes": "the surface", "here": "amorphous SiO₂ with 4.1 F per nm²"}, {"series": "On amorphous SiO₂ with 4.1 F per nm², HL hands one L to one Si atom, and leaves with one of the surface's halogen atoms", "what_changes": "the ligand L", "here": "hfac"}], "method": {"slab": "The slab was cut from a glass that the learned potential PET-MAD-S 1.6 quenched from the melt, and that r²SCAN+rVV10 relaxed to zero stress. Its lower part is held, and the cut bonds there are capped with H or OH. That potential chose which silanols to condense, and annealed the top, and r²SCAN+rVV10 then chose among several forms. F took the place of every silanol's OH, and one Si bears two. A search with that potential then led to a lower form of its top, which DFT confirmed and relaxed. For this record DFT relaxed all but the 43 held atoms of the slab's 95 (Si₂₉H₆O₅₄F₆), in a periodic cell of 12.05 by 12.04 Å at 91° (1.45 nm²) that is 27.5 Å high.", "dft": "Plane-wave PAW DFT, with a cutoff of 570 eV (around which the plane waves fade out), the Γ point alone, Gaussian smearing of 0.02 eV and a dipole correction. Each gas is one molecule in a box, at the same cutoff. Structures were converged on r²SCAN+rVV10's own forces, to 0.03 eV/Å unless a doubt says otherwise, by our optimiser, in which a learned potential only chooses the next point. Each energy is then a single point with a search for lower electronic states, magnetic ones included. The values in HSE06-D3(BJ), rev-vdW-DF2, RPBE and ωB97M-V are such single points on r²SCAN+rVV10's structures, and not those methods' own minima or saddles. RPBE has no dispersion term, so can put a state that dispersion binds, as it does a large adsorbed molecule, far too high.", "search": "Paths were searched with the potential PET-MAD (PET-MAD-S 1.6, learned from r²SCAN without spin), with D3(BJ) added. From 2 choices of reacting atoms it relaxed 288 poses with the bonds half made, tried to climb from 42 of them to saddles, and drove the bonds from 20 other starts, and found 28 paths, repeats included. 4 of the lowest paths were then tried in the DFT run that gave the path that was first chosen. Each saddle has a negative curvature in DFT, and was followed down on both sides. A lower path, or another reaction altogether, may exist. Any barrier between the gas and the path's start wasn't searched for in DFT. Where a path's products lie above its saddle, it was ranked mostly by their energy in the potential. The potential also searched for deeper bound states, from about 30 starts in which the ligand had already passed. By the potential, none was deep enough for its rise to the products to exceed the path's largest.", "zero_point_terms": "They are harmonic, from the vibrations of 20 atoms at and around the reacting bonds, with all the others held.", "warnings": "The optimiser's points go through the program's interface for dynamics, which can warn of a trajectory's energy whenever the search jumps to an unrelated structure. A real change of electronic state at a given structure shows against its single point, and is then listed as a doubt."}, "known_errors": ["This sort missed our check against the temperatures at which chlorosilanes begin to exchange Cl for F on fluoride powders, which tests only an order. Over 14 cases, the path's highest point over the free reagent in r²SCAN+rVV10 put 16 of 22 like pairs (73%) in the measured order, where the mark was 75% and chance gives 50%. No other reagent or sort of surface was tested. Si(CH₃)₄, which doesn't react, lay above SiCl₄ on 5 of the 5 fluorides that have both values, where the mark was 5 of 6. No single step's measured barrier was found.", "A search with twice the effort and another seed led DFT to a highest saddle or a product over 0.1 eV lower in 8 of 28 repeated cases (by up to 1.19 eV), and to another sort of outcome in 3. On bare oxides alone, it found a lower one in 4 of 7. A finer k-mesh changed 14 cases' energies by 0.003 eV on average (0.4% of their mean size), and by at most 0.01.", "Molecules and crystals passed our check of the changes between like cases, against measured or tabulated enthalpies, which include the vibrations that these energies lack. r²SCAN+rVV10's mean errors, with their shares of the enthalpies' mean size, were 0.17 eV (5%) for 19 sublimations of halides, 0.10 eV (9%) for 13 gaseous dimers and adducts, 0.31 eV (33%) for 9 gas reactions that each exchange two to four F for Cl (half of it from InF₃ alone) and 0.33 eV (35%) for 4 reactions that form gaseous acetylacetonates. In the first two groups its values mostly lie above the enthalpies. On r²SCAN+rVV10's structures the four shares were 4, 8, 50 and 52% in HSE06-D3(BJ); 11, 10, 39 and 46% in rev-vdW-DF2; 43, 42, 41 and 53% in RPBE; 4, 5, 35 and 24% in ωB97M-V.", "Energies are electronic ones, extrapolated to no smearing, with no zero-point, thermal or entropy terms and no spin–orbit coupling. They hold for this slab and coverage, and the slab's size wasn't varied for this case."], "reacting_bonds": {"site_and_mechanism": "H goes to a terminal F of the same Si atom", "bonds_to_form": ["O97–Si75", "H96–F90"], "bonds_to_break": ["H96–O109"], "bonds_free_to_break_or_stay": ["F90–Si75"]}, "outcome": "One saddle was found on the path. The step's largest rise is from the path's start to the products apart. ", "values": [{"quantity": "barrier", "definition": "The energy of the saddle less that of the path's start.", "eV": {"r²SCAN+rVV10": 1.28, "HSE06-D3(BJ)": 1.32, "rev-vdW-DF2": 1.28, "RPBE": 1.4, "ωB97M-V": 1.36}, "agreement": "The slab's 4 methods with dispersion span 0.08 eV, or 6% of r²SCAN+rVV10's value.", "zero_point_term_to_add_eV": {"r²SCAN+rVV10": -0.07}}, {"quantity": "saddle's energy from the gas", "definition": "The energy of the saddle less that of the reactants apart. It's negative where the saddle lies below the gas's level.", "eV": {"r²SCAN+rVV10": 0.59, "HSE06-D3(BJ)": 0.76, "rev-vdW-DF2": 0.75, "RPBE": 1.82, "ωB97M-V": 0.68}, "agreement": "The slab's 4 methods with dispersion agree on the sign, and span 0.17 eV, or 29% of r²SCAN+rVV10's value. RPBE, without dispersion, has the same sign as r²SCAN+rVV10.", "zero_point_term_to_add_eV": {"r²SCAN+rVV10": -0.05}}, {"quantity": "reverse barrier", "definition": "The energy of the saddle less that of the path's end.", "eV": {"r²SCAN+rVV10": 0.38, "HSE06-D3(BJ)": 0.48, "rev-vdW-DF2": 0.38, "RPBE": 0.52, "ωB97M-V": 0.56}, "agreement": "The slab's 4 methods with dispersion span 0.18 eV, or 47% of r²SCAN+rVV10's value.", "zero_point_term_to_add_eV": {"r²SCAN+rVV10": -0.04}}, {"quantity": "largest rise", "definition": "Each method's own largest rise from one state to a later one, between the reactants and the products, among the states that it calculated. In r²SCAN+rVV10 it's from the path's start to the products apart.", "eV": {"r²SCAN+rVV10": 1.53, "HSE06-D3(BJ)": 1.35, "rev-vdW-DF2": 1.41, "RPBE": 1.82, "ωB97M-V": 1.36}, "agreement": "The slab's 4 methods with dispersion span 0.18 eV, or 12% of r²SCAN+rVV10's value.", "zero_point_term_to_add_eV": {"r²SCAN+rVV10": -0.12}}, {"quantity": "adsorption energy", "definition": "The energy of the path's start less that of the reactants apart. It's negative where the gas binds, before it reacts. Only places near the reacting sites were searched.", "eV": {"r²SCAN+rVV10": -0.69, "HSE06-D3(BJ)": -0.57, "rev-vdW-DF2": -0.52, "RPBE": 0.42, "ωB97M-V": -0.68}, "agreement": "The slab's 4 methods with dispersion agree on the sign, and span 0.17 eV, or 25% of r²SCAN+rVV10's value. RPBE, without dispersion, has the opposite sign to r²SCAN+rVV10.", "zero_point_term_to_add_eV": {"r²SCAN+rVV10": 0.02}}, {"quantity": "reaction energy", "definition": "The energy of the products apart less that of the reactants apart. It's negative where the step releases energy. The surface after was relaxed from this path's end, and may not be in its lowest form.", "eV": {"r²SCAN+rVV10": 0.84, "HSE06-D3(BJ)": 0.78, "rev-vdW-DF2": 0.89, "RPBE": 1.41, "ωB97M-V": 0.67}, "agreement": "The slab's 4 methods with dispersion agree on the sign, and span 0.22 eV, or 26% of r²SCAN+rVV10's value. RPBE, without dispersion, has the same sign as r²SCAN+rVV10.", "zero_point_term_to_add_eV": {"r²SCAN+rVV10": -0.1}}, {"quantity": "reaction energy before anything leaves", "definition": "The energy of the path's end less that of the reactants apart.", "eV": {"r²SCAN+rVV10": 0.21, "HSE06-D3(BJ)": 0.28, "rev-vdW-DF2": 0.37, "RPBE": 1.3, "ωB97M-V": 0.13}, "agreement": "The slab's 4 methods with dispersion agree on the sign, and span 0.24 eV, or 114% of r²SCAN+rVV10's value. RPBE, without dispersion, has the same sign as r²SCAN+rVV10.", "zero_point_term_to_add_eV": {"r²SCAN+rVV10": -0.01}}, {"quantity": "desorption energy of what leaves", "definition": "The energy of the products apart less that of the path's end. It includes the surface's relaxation afterwards, and no barrier to it was searched for.", "eV": {"r²SCAN+rVV10": 0.63, "HSE06-D3(BJ)": 0.5, "rev-vdW-DF2": 0.51, "RPBE": 0.11, "ωB97M-V": 0.54}, "agreement": "The slab's 4 methods with dispersion agree on the sign, and span 0.13 eV, or 21% of r²SCAN+rVV10's value. RPBE, without dispersion, has the same sign as r²SCAN+rVV10.", "zero_point_term_to_add_eV": {"r²SCAN+rVV10": -0.09}}, {"quantity": "reaction energy once the surface has settled", "definition": "The same equation's energy, with the surface after in the lowest form that a separate search found for the ligand on that atom. It was relaxed by DFT, at a cutoff of 570 eV throughout, and no path to it was calculated. This record's doubts don't cover that form.", "eV": {"r²SCAN+rVV10": 0.74, "rev-vdW-DF2": 0.82, "RPBE": 1.38, "HSE06-D3(BJ)": 0.72, "ωB97M-V": 0.57}, "agreement": "The slab's 4 methods with dispersion agree on the sign, and span 0.25 eV, or 34% of r²SCAN+rVV10's value. RPBE, without dispersion, has the same sign as r²SCAN+rVV10."}], "rate_constants": {"about": "log₁₀ of rates in s⁻¹ over one saddle at one site, by harmonic transition-state theory. Each takes its method's energies, and r²SCAN+rVV10's quantum vibrations of the atoms that the zero-point terms cover, with those under 50 cm⁻¹ raised to that. The spread is that of the methods with dispersion. It isn't the whole error, since tunnelling, other paths, anharmonic motion and the other atoms' entropy are left out. None is given where a barrier is too low for the theory, or from a molecule that the method binds by under 3kT. They haven't been checked against measurements, and aren't rates of growth or etching.", "tables": [{"of": "From the gas over the saddle. It's for a free site and an ideal gas at 1 Torr, and holds while adsorbed molecules mostly desorb again. None is given where they would mostly fill the site. The products lie above this saddle, so the whole step can be far slower.", "rates": [{"celsius": 150, "log10_per_second": {"r²SCAN+rVV10": -8.0, "HSE06-D3(BJ)": -10.0, "rev-vdW-DF2": -9.9, "RPBE": -22.6, "ωB97M-V": -9.1}, "spread_in_decades": 2.0}, {"celsius": 250, "log10_per_second": {"r²SCAN+rVV10": -6.6, "HSE06-D3(BJ)": -8.3, "rev-vdW-DF2": -8.2, "RPBE": -18.5, "ωB97M-V": -7.6}, "spread_in_decades": 1.7}, {"celsius": 350, "log10_per_second": {"r²SCAN+rVV10": -5.7, "HSE06-D3(BJ)": -7.1, "rev-vdW-DF2": -7.0, "RPBE": -15.7, "ωB97M-V": -6.5}, "spread_in_decades": 1.4}]}, {"of": "From the path's start over the saddle. The molecule can desorb instead, so this doesn't rank gases by how readily they react. The products lie above this saddle, so the whole step can be far slower.", "rates": [{"celsius": 150, "log10_per_second": {"r²SCAN+rVV10": -2.6, "HSE06-D3(BJ)": -3.2, "rev-vdW-DF2": -2.6, "RPBE": null, "ωB97M-V": -3.6}, "spread_in_decades": 1.0}, {"celsius": 250, "log10_per_second": {"r²SCAN+rVV10": 0.1, "HSE06-D3(BJ)": -0.3, "rev-vdW-DF2": 0.1, "RPBE": null, "ωB97M-V": -0.7}, "spread_in_decades": 0.8}, {"celsius": 350, "log10_per_second": {"r²SCAN+rVV10": 2.0, "HSE06-D3(BJ)": 1.6, "rev-vdW-DF2": 2.0, "RPBE": null, "ωB97M-V": 1.3}, "spread_in_decades": 0.7}]}, {"of": "Backwards from the path's end over the saddle. The molecule can desorb instead, so this doesn't rank gases by how readily they react.", "rates": [{"celsius": 150, "log10_per_second": {"r²SCAN+rVV10": 7.6, "HSE06-D3(BJ)": 6.5, "rev-vdW-DF2": 7.6, "RPBE": null, "ωB97M-V": 5.5}, "spread_in_decades": 2.1}, {"celsius": 250, "log10_per_second": {"r²SCAN+rVV10": 8.3, "HSE06-D3(BJ)": 7.4, "rev-vdW-DF2": 8.3, "RPBE": null, "ωB97M-V": 6.6}, "spread_in_decades": 1.7}, {"celsius": 350, "log10_per_second": {"r²SCAN+rVV10": 8.8, "HSE06-D3(BJ)": 8.0, "rev-vdW-DF2": 8.8, "RPBE": null, "ωB97M-V": 7.3}, "spread_in_decades": 1.5}]}]}, "notes": ["Where two minima follow each other on the path, the saddle between them wasn't located. They can differ in conformation or in bonding.", "No saddle was located between the path's start and intermediate 1. But a chain of 37 DFT points joins them, in steps of at most 0.45 Å for an atom and 0.15 Å for a bond, and in r²SCAN+rVV10 its top lies at +0.62 eV, against +0.59 eV for the saddle."], "states": {"about": "All of these are r²SCAN+rVV10's, unless a key names another method. An atom's number is its place in the cell, and a bonded neighbour is any atom within about 1.3 times the sum of the covalent radii, which at a saddle can be a mere contact. Energies count from the surface before the step, with any arriving gas far away. An imaginary wavenumber is from DFT's curvature along a direction that the optimiser's model gave, so its size is a lower limit. Stiff vibrations are the harmonic ones above 1300 cm⁻¹, of the atoms around the reacting bonds alone. A slab's gap and edges are those of the whole thin slab at its k-points, surface states and underside included, so they aren't the material's own. Where a molecule has no bound empty level, its LUMO is a state of its box. The dipole is the whole cell's, and is positive where its positive end is on top.", "in_order": [{"state": "the surface before the step", "is": "a minimum", "lengths_Å": {"F90–Si75": 1.56}, "bonded_neighbours_Å": {"Si75": "F90 1.56, O89 1.61, O80 1.61, O73 1.61", "F90": "Si75 1.56"}, "bader_charges_e": {"Si75": 3.37, "F90": -0.85}, "gap_eV": {"r²SCAN+rVV10": 6.57, "HSE06-D3(BJ)": 7.71}, "band_edges_from_the_vacuum_eV": {"r²SCAN+rVV10": {"highest_filled": -9.01, "lowest_empty": -2.44}, "HSE06-D3(BJ)": {"highest_filled": -9.99, "lowest_empty": -2.28}}, "dipole_e_Å": -1.03}, {"state": "the arriving gas", "is": "a molecule of C₅H₂O₂F₆", "lengths_Å": {"H96–O109": 1.01}, "stiff_vibrations_per_cm": [1330, 1401, 1477, 1655, 1692, 2896, 3244], "bonded_neighbours_Å": {"H96": "O109 1.01", "O97": "C98 1.23", "O109": "H96 1.01, C104 1.31"}, "bader_charges_e": {"H96": 0.65, "O97": -1.15, "O109": -1.16}, "homo_lumo_gap_eV": {"r²SCAN+rVV10": 3.76, "HSE06-D3(BJ)": 4.67}}, {"state": "the path's start", "is": "a minimum", "energy_eV": -0.69, "lengths_Å": {"O97–Si75": 3.64, "H96–F90": 4.35, "H96–O109": 1.02, "F90–Si75": 1.57}, "stiff_vibrations_per_cm": [1333, 1391, 1477, 1654, 1688, 2831, 3245], "bonded_neighbours_Å": {"Si75": "F90 1.57, O89 1.60, O80 1.61, O73 1.61", "F90": "Si75 1.57", "H96": "O109 1.02", "O97": "C98 1.24", "O109": "H96 1.02, C104 1.31"}, "bader_charges_e": {"Si75": 3.38, "F90": -0.86, "H96": 0.65, "O97": -1.15, "O109": -1.17, "sum over the atoms from the gas": -0.01}, "gap_eV": {"r²SCAN+rVV10": 3.7, "HSE06-D3(BJ)": 4.62}, "dipole_e_Å": -0.8}, {"state": "intermediate 1", "is": "a minimum", "energy_eV": 0.54, "lengths_Å": {"O97–Si75": 1.78, "H96–F90": 1.4, "H96–O109": 1.03, "F90–Si75": 1.76}}, {"state": "the saddle", "is": "a saddle", "energy_eV": 0.59, "lengths_Å": {"O97–Si75": 1.72, "H96–F90": 1.16, "H96–O109": 1.18, "F90–Si75": 1.94}, "angles_deg": {"F90–Si75–O97": 81, "O109–H96–F90": 176, "Si75–F90–H96": 106}, "imaginary_wavenumber_per_cm": 212, "stiff_vibrations_per_cm": [1327, 1476, 1547, 1670, 1701, 3232], "bonded_neighbours_Å": {"Si75": "O73 1.62, O89 1.63, O80 1.66, O97 1.72, F90 1.94", "F90": "H96 1.16, Si75 1.94", "H96": "F90 1.16, O109 1.18", "O97": "C98 1.28, Si75 1.72", "O109": "H96 1.18, C104 1.25"}, "bader_charges_e": {"Si75": 3.37, "F90": -0.81, "H96": 0.7, "O97": -1.37, "O109": -1.17}, "gap_eV": {"r²SCAN+rVV10": 3.37, "HSE06-D3(BJ)": 4.3}, "dipole_e_Å": -0.55}, {"state": "the path's end", "is": "a minimum", "energy_eV": 0.21, "lengths_Å": {"O97–Si75": 1.65, "H96–F90": 0.95, "H96–O109": 1.62, "F90–Si75": 3.04}, "stiff_vibrations_per_cm": [1316, 1456, 1641, 1742, 3233, 3469], "bonded_neighbours_Å": {"Si75": "O73 1.60, O89 1.60, O80 1.61, O97 1.65", "F90": "H96 0.95", "H96": "F90 0.95", "O97": "C98 1.32, Si75 1.65", "O109": "C104 1.22"}, "bader_charges_e": {"Si75": 3.37, "F90": -0.78, "H96": 0.75, "O97": -1.41, "O109": -1.16}, "gap_eV": {"r²SCAN+rVV10": 3.47, "HSE06-D3(BJ)": 4.7}, "dipole_e_Å": -0.59}, {"state": "the surface after the step", "is": "a minimum", "lengths_Å": {"O97–Si75": 1.64}, "stiff_vibrations_per_cm": [1315, 1437, 1654, 1764, 3229], "bonded_neighbours_Å": {"Si75": "O73 1.60, O89 1.60, O80 1.61, O97 1.64", "O97": "C98 1.33, Si75 1.64", "O109": "C104 1.21"}, "bader_charges_e": {"Si75": 3.37, "O97": -1.42, "O109": -1.12}, "gap_eV": {"r²SCAN+rVV10": 3.24, "HSE06-D3(BJ)": 4.63}, "band_edges_from_the_vacuum_eV": {"r²SCAN+rVV10": {"highest_filled": -7.33, "lowest_empty": -4.09}, "HSE06-D3(BJ)": {"highest_filled": -8.33, "lowest_empty": -3.7}}, "dipole_e_Å": -0.78}, {"state": "the leaving gas", "is": "a molecule of HF", "lengths_Å": {"H96–F90": 0.92}, "stiff_vibrations_per_cm": [4093], "bonded_neighbours_Å": {"F90": "H96 0.92", "H96": "F90 0.92"}, "bader_charges_e": {"F90": -0.72, "H96": 0.72}, "homo_lumo_gap_eV": {"r²SCAN+rVV10": 9.74, "HSE06-D3(BJ)": 10.74}}]}, "structures": {"about": "Positions in Å of the reacting groups and the atoms that hold them, with the vacuum along +z. The minima and saddles are r²SCAN+rVV10's. The slab is periodic in its plane, so two bonded atoms may be printed a cell apart.", "the path's start": "O73 2.83 8.61 15.20; Si75 1.78 7.44 15.54; O80 0.36 8.07 15.94; O89 1.62 6.44 14.30; F90 2.32 6.62 16.76; H96 1.45 2.71 15.08; O97 0.67 3.97 15.61; C98 0.40 3.59 16.75; C99 -0.55 4.46 17.60; F100 -1.78 3.91 17.59; F101 -0.13 4.52 18.88; F102 -0.64 5.70 17.13; C103 0.82 2.35 17.31; C104 1.46 1.49 16.47; C105 1.84 0.08 16.88; F106 1.33 -0.26 18.06; F107 1.40 -0.80 15.96; F108 3.18 -0.04 16.95; O109 1.78 1.76 15.23; H110 0.56 2.06 18.31", "the saddle": "O73 2.80 8.66 15.20; Si75 1.91 7.33 15.46; O80 0.47 8.05 15.92; O89 1.29 6.37 14.30; F90 3.55 6.36 15.12; H96 3.30 5.25 15.31; O97 2.10 6.59 17.00; C98 1.53 5.62 17.62; C99 0.88 6.07 18.93; F100 0.42 5.05 19.66; F101 1.77 6.74 19.67; F102 -0.15 6.88 18.67; C103 1.48 4.29 17.27; C104 2.21 3.66 16.25; C105 2.02 2.13 16.10; F106 1.35 1.59 17.11; F107 1.34 1.89 14.96; F108 3.21 1.53 16.01; O109 3.04 4.11 15.43; H110 0.89 3.65 17.91", "the path's end": "O73 2.79 8.59 15.15; Si75 1.74 7.44 15.49; O80 0.34 8.07 15.98; O89 1.40 6.40 14.31; F90 4.22 6.14 14.29; H96 3.84 5.38 14.71; O97 2.39 6.58 16.74; C98 1.92 5.65 17.56; C99 1.45 6.23 18.89; F100 1.01 5.29 19.73; F101 2.47 6.88 19.48; F102 0.46 7.12 18.70; C103 1.89 4.32 17.35; C104 2.41 3.62 16.20; C105 2.09 2.11 16.11; F106 1.37 1.66 17.14; F107 1.39 1.87 14.99; F108 3.22 1.40 16.05; O109 3.10 4.06 15.29; H110 1.45 3.72 18.13"}, "notes_on_the_results": {"doubts": ["This is one patch of 1.5 nm² of one glass, whose sites differ from each other and from other patches'. It has strained small rings, and hollows about 5 Å deep. Its highest filled level lies at its back."]}, "run_times": ["search for a molecule's low forms with the learned potential OrbMol-v2, 2 runs (2 to 15 atoms): 16 to 82 s each on 8 vCPUs (AMD EPYC).", "search for the step's paths with the learned potential PET-MAD and D3(BJ) (110 atoms): 6,961 s on 16 vCPUs (AMD EPYC).", "r²SCAN+rVV10 relaxation, with the learned potential PET-MAD choosing the steps, 13 runs (95 to 110 atoms): 51 to 150 s each on 16 vCPUs (AMD EPYC, Intel Xeon, Intel Xeon 6975P-C).", "r²SCAN+rVV10 single point, with a search for lower electronic states, 20 runs (95 to 110 atoms): 56 to 196 s each on 16 vCPUs (AMD EPYC, AMD EPYC 9755, Intel Xeon, Intel Xeon 6975P-C).", "r²SCAN+rVV10 relaxation of a molecule in the DFT code, with the learned potential PET-MAD choosing the steps, 3 runs (2 to 15 atoms): 15 to 44 s each on 8 vCPUs (AMD EPYC).", "r²SCAN+rVV10 single point of a molecule in the DFT code, with a search for lower electronic states, 4 runs (2 to 15 atoms): 14 to 38 s each on 8 vCPUs (AMD EPYC).", "r²SCAN+rVV10 search for saddles and their ends in the DFT code, with the learned potential PET-MAD choosing the steps (110 atoms): 3,079 s on 16 vCPUs (AMD EPYC).", "rev-vdW-DF2 single point of a molecule in the DFT code, with a search for lower electronic states, 3 runs (2 to 15 atoms): 14 to 22 s each on 8 vCPUs (AMD EPYC).", "RPBE single point of a molecule in the DFT code, with a search for lower electronic states, 3 runs (2 to 15 atoms): 8 to 12 s each on 8 vCPUs (AMD EPYC).", "HSE06-D3(BJ) single point of a molecule in the DFT code, with a search for lower electronic states, 2 runs (15 atoms): 17 to 19 s each on one H200.", "ωB97M-V single point of a molecule in the DFT code, with a search for lower electronic states, 2 runs (15 atoms): 18 to 22 s each on one H200.", "HSE06-D3(BJ) single point of a molecule in the DFT code, with a search for lower electronic states, 2 runs (2 atoms): 13 to 19 s each on 8 vCPUs (AMD EPYC).", "ωB97M-V single point of a molecule in the DFT code, with a search for lower electronic states, 2 runs (2 atoms): 36 to 66 s each on 8 vCPUs (AMD EPYC).", "rev-vdW-DF2 single point, with a search for lower electronic states, 3 runs (95 to 108 atoms): 32 to 52 s each on 16 vCPUs (AMD EPYC).", "RPBE single point, with a search for lower electronic states, 3 runs (95 to 108 atoms): 28 to 41 s each on 16 vCPUs (AMD EPYC).", "HSE06-D3(BJ) single point, with a search for lower electronic states, 3 runs (95 to 108 atoms): 13 to 14 s each on one H200.", "ωB97M-V single point, with a search for lower electronic states, 3 runs (95 to 108 atoms): 22 to 36 s each on one H200.", "rev-vdW-DF2 single points on 4 structures in the DFT code, with a search for lower electronic states, 2 runs (110 atoms): 161 to 258 s each on 16 vCPUs (AMD EPYC, Intel Xeon 6975P-C).", "RPBE single points on 4 structures in the DFT code, with a search for lower electronic states, 2 runs (110 atoms): 189 to 229 s each on 16 vCPUs (AMD EPYC, AMD EPYC 9755).", "HSE06-D3(BJ) single points on 4 structures in the DFT code, with a search for lower electronic states (110 atoms): 51 s on one H200.", "ωB97M-V single points on 4 structures in the DFT code, with a search for lower electronic states (110 atoms): 126 s on one H200.", "r²SCAN+rVV10 force constants by finite differences in the DFT code, 9 runs (95 to 110 atoms): 213 to 3,170 s each on 16 vCPUs (AMD EPYC, AMD EPYC 9755, Intel Xeon 6975P-C, Intel Xeon Platinum 8488C).", "r²SCAN+rVV10 force constants by finite differences in the DFT code, 2 runs (2 to 15 atoms): 41 to 638 s each on 8 vCPUs (AMD EPYC).", "search for bound states with the learned potential PET-MAD and D3(BJ), 2 runs (110 atoms): 277 to 370 s each on 16 vCPUs (AMD EPYC).", "r²SCAN+rVV10 search for a saddle and its ends in the DFT code, with the learned potential PET-MAD choosing the steps, 3 runs (110 atoms): 142 to 360 s each on 16 vCPUs (AMD EPYC, Intel Xeon Platinum 8488C).", "r²SCAN+rVV10 chain of points between two minima in the DFT code, with the learned potential PET-MAD choosing the steps (110 atoms): 1,490 s on 16 vCPUs (Intel Xeon 6975P-C).", "HSE06-D3(BJ) single points on 4 structures in the DFT code, with a search for lower electronic states (110 atoms): 79 s on one H100.", "ωB97M-V single points on 4 structures in the DFT code, with a search for lower electronic states (110 atoms): 138 s on one H100.", "search for low forms with the learned potential PET-MAD and D3(BJ) (108 atoms): 1,653 s on 16 vCPUs (AMD EPYC).", "r²SCAN+rVV10 relaxation of a molecule in the DFT code, with the learned potential OrbMol-v2 choosing the steps, 2 runs (2 to 15 atoms): 12 to 27 s each on 16 vCPUs (AMD EPYC).", "r²SCAN+rVV10 single point of a molecule in the DFT code, with a search for lower electronic states (15 atoms): 29 s on 16 vCPUs (AMD EPYC).", "rev-vdW-DF2 single point of a molecule in the DFT code, with a search for lower electronic states (15 atoms): 20 s on 16 vCPUs (AMD EPYC).", "RPBE single point of a molecule in the DFT code, with a search for lower electronic states (15 atoms): 13 s on 16 vCPUs (AMD EPYC)."]}